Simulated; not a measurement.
{"formula": "PbZrO3", "space_group": "Pbam", "property": "a dopant's or impurity's charge states, levels and formation energy", "of": {"defect": "interstitial Li"}, "series": ["Guests between the atoms in PbZrO3 (Pbam)", "Li between the atoms in different crystals"], "results": {"r²SCAN": {"method": {"name": "r²SCAN supercell at one k-point, searched from several starting structures in PBEsol, corrected for its size, and set against HSE06's band edges, with the energies of the states that are stable or nearly so from a larger supercell of 160 atoms", "program": "VASP 6.6.1 for the supercells and the alignment of the band edges, and our DFT code for the host's permittivities, gap in HSE06 and competing phases, with our own scripts for the search, the relaxations and the size correction", "known_error": "As it's run here, against 10 measured levels of interstitials (all in Si or Ge), this method was 0.08 eV off on average, or 7% of the gap (18% at worst), where guessing mid-gap is 27% off. Any that it didn't find in the gap (2) count as at its edge. That passed our mark. The tests of the method as it's run here weren't blind: the calculation, and our rules for which values count, were refined after results on those cases had been seen, though nothing was fitted to them. Formation energies were checked only for 8 interstitial 3d metals in Si, and were 0.43 eV (16%) from measured ones on average, and mostly too low.", "formation_energies": "They are VASP's, all lowered by 0.03 eV, which is our DFT code's difference from it on single points at a charge of +1, each with its own elements. That is because VASP's PAW files here are lighter."}, "values": {"host_band_gap_in_HSE06_eV": 3.85, "stable_charges": [1], "further_charges_may_be_stable": true, "transition_levels": [], "formation_energy_with_fermi_level_at_valence_band_top_eV": {"+1": -1.36}, "formation_energy_with_fermi_level_in_mid_gap_eV": 0.57, "growth_for_these_energies": {"favours_the_defect": "most", "chemical_potentials_from_elements_at_0_K_eV": {"Li": -2.02}, "in_equilibrium_with": ["the phases into which the crystal would decompose, in its place", "elemental Pb", "solid PbO from the Materials Project", "solid Li₂ZrO₃ from the Materials Project", "solid ZrO₂ from the Materials Project"]}}, "bader_charges": {"method": "Bader's partition of r²SCAN's density in our DFT code, on VASP's structures and spins, in units of e. They are usually much smaller than formal charges.", "by_the_cell's_charge": {"+1": {"guest": 0.88, "nearest_neighbours": [{"element": "O", "count": 4, "mean_charge": -1.39, "in_the_perfect_crystal": -1.35}]}, "−1": {"guest": 0.87, "nearest_neighbours": [{"element": "O", "count": 4, "mean_charge": -1.4, "in_the_perfect_crystal": -1.35}]}}}, "second_code": {"method": "Our DFT code repeated the stable states in r²SCAN as single points on VASP's structures and spins, with its own PAW files and its own energies of the elements. It then searched each for a lower electronic state, with the spin free and the atoms held. The structures, the band edges, any change in a larger supercell and any hydrogen-like estimate are taken from the first calculation, so those aren't checked.", "formation_energy_from_the_elements_in_mid_gap": {"VASP_eV": -1.42, "dft_eV": -1.45, "difference_as_percent": -2.2}, "search_by_charge": {"+1": "It found no state more than 0.05 eV lower.", "−1": "It found no state more than 0.05 eV lower."}}}, "HSE06": {"method": {"name": "HSE06 supercell at one k-point, with the atoms relaxed from where r²SCAN left them after a search in PBEsol, and also from where the other hybrid did, and corrected for its size, with r²SCAN's changes of energy in a larger supercell of 160 atoms", "program": "Our DFT code, after the semilocal runs in VASP 6.6.1, with our own scripts for the search, the relaxations and the size correction", "known_error": "As it's run here, against 9 measured levels of interstitials (all in Si or Ge), this method was 0.13 eV off on average, or 12% of the gap (28% at worst), where guessing mid-gap is 26% off. Any that it didn't find in the gap (2) count as at its edge. That missed our pass mark, since it lacked over a fifth of the levels. It gave no value for 1 more. The tests of the method as it's run here weren't blind: the calculation, and our rules for which values count, were refined after results on those cases had been seen, though nothing was fitted to them."}, "values": {"host_band_gap_eV": 3.93, "stable_charges": [1], "further_charges_may_be_stable": true, "transition_levels": []}}, "DD-RSH-CAM": {"method": {"name": "DD-RSH-CAM supercell at one k-point, with the atoms relaxed from where r²SCAN left them after a search in PBEsol, and also from where the other hybrid did, and corrected for its size, with r²SCAN's changes of energy in a larger supercell of 160 atoms", "program": "Our DFT code, after the semilocal runs in VASP 6.6.1, with our own scripts for the search, the relaxations and the size correction", "known_error": "As it's run here, against 9 measured levels of interstitials (all in Si or Ge), this method was 0.23 eV off on average, or 20% of the gap (54% at worst), and mostly too high, where guessing mid-gap is 26% off. Any that it didn't find in the gap (2) count as at its edge. That missed our pass mark, since it lacked over a fifth of the levels. It gave no value for 1 more. The tests of the method as it's run here weren't blind: the calculation, and our rules for which values count, were refined after results on those cases had been seen, though nothing was fitted to them."}, "values": {"host_band_gap_eV": 4.42, "stable_charges": [1], "further_charges_may_be_stable": true, "transition_levels": []}}}, "agreement": "The functionals r²SCAN, HSE06 and DD-RSH-CAM agree that this defect can turn positive (a donor level), and that it is stable at a charge of +1. A level counts here however deep it is, and needn't dope the crystal. Further charges may be stable in each. These results aren't independent: the hybrids start from r²SCAN's structures and spins, or from each other's, and try no other charge, and r²SCAN takes HSE06's band edges.", "formation_energy_from_the_elements_in_mid_gap": {"about": "The guest comes from its element at 0 K, and any atom that it replaces returns to its own, so no compound limits their chemical potentials. The Fermi level is in the middle of HSE06's gap, and each method has its own lowest charge there. The elements have r²SCAN's structures and magnetic orders in each method, but for weak moments and moves worth under 0.05 eV, and any change that r²SCAN found in a larger supercell is added in each. Unless it's noted otherwise, the r²SCAN and rev-vdW-DF2 values are VASP's, shifted by our DFT code's difference from it on single points in r²SCAN. The HSE06 value comes from the same code and supercells as its levels, with no dispersion forces. The rev-vdW-DF2 value comes from single points in VASP on r²SCAN's structures and spins, at each charge within 0.5 eV of the lowest in r²SCAN. HSE06's and rev-vdW-DF2's formation energies haven't been checked against measurements.", "r²SCAN": {"program": "VASP, shifted towards our DFT code", "charge": 1, "energy_eV": -1.45}, "HSE06": {"program": "our DFT code", "charge": 1, "energy_eV": -1.46, "by_charge_with_fermi_level_at_valence_band_top_eV": {"+1": -3.42}}, "rev-vdW-DF2": {"program": "VASP, shifted towards our DFT code", "charge": 1, "energy_eV": -1.26}, "agreement": {"on_the_sign": "they agree", "spread_eV": 0.2, "spread_as_percent_of_the_mean_size": 14}}, "explaining_quantities": {"about": "These are for the first supercell, and the charges that came out stable, except those whose energy is only an estimate. Each functional relaxes from the last one's structure, and stops once it's predicted to gain under 8 meV more (16 in r²SCAN, after its first step), so distances may be a few hundredths of an Å off its own minimum, or still the last one's. One k-point can split bonds that should be equal, by as much as 6% for a soft centre in a narrow gap, and so a splitting of that size doesn't show a real distortion. A guest's move off its site may be false too. Orbitals are Kohn–Sham ones at the supercell's one k-point, which misses the band edges, and count from that functional's own valence-band top with no correction for the cell's charge, so they aren't transition levels. The nearest atoms needn't all be bonded.", "host_band_edges_on_r²SCAN's_structure_with_the_mean_potentials_aligned": {"r²SCAN": {"valence_band_top_eV": 0.0, "conduction_band_bottom_eV": 3.27}, "HSE06": {"valence_band_top_eV": -0.44, "conduction_band_bottom_eV": 3.41}}, "host_static_permittivity_in_r²SCAN_principal_values": [45.6, 101.4, 156.6], "r²SCAN": {"moments_and_shares": "within VASP's atomic spheres", "by_charge": {"+1": {"nearest_atoms_Å": {"O": [2.02, 2.02, 2.03, 2.04]}, "largest_move_of_a_host_atom_Å": 0.28, "the_cell's_moment_μB": 0, "highest_filled_orbital": {"eV": -0.25, "percent_on_the_guest": 0}, "lowest_empty_orbital": {"eV": 3.85, "percent_on_the_guest": 1}}, "-1": {"is_settled": false, "nearest_atoms_Å": {"O": [1.97, 1.99, 2.0, 2.27]}, "largest_move_of_a_host_atom_Å": 0.58, "the_cell's_moment_μB": 0, "highest_filled_orbital": {"eV": 2.23, "percent_on_the_guest": 2}, "lowest_empty_orbital": {"eV": 3.76, "percent_on_the_guest": 0}}}}, "HSE06": {"moments_and_shares": "Hirshfeld's and Voronoi's, in our DFT code", "by_charge": {"+1": {"nearest_atoms_Å": {"O": [2.0, 2.02, 2.04, 2.04]}, "largest_move_of_a_host_atom_Å": 0.27, "the_cell's_moment_μB": 0, "highest_filled_orbital": {"eV": -0.33, "percent_on_the_guest": 0}, "lowest_empty_orbital": {"eV": 4.48, "percent_on_the_guest": 2}}, "-1": {"is_settled": false, "nearest_atoms_Å": {"O": [1.97, 1.98, 1.98, 2.29]}, "largest_move_of_a_host_atom_Å": 0.56, "the_cell's_moment_μB": 0, "highest_filled_orbital": {"eV": 2.48, "percent_on_the_guest": 5}, "lowest_empty_orbital": {"eV": 4.43, "percent_on_the_guest": 1}}}}, "DD-RSH-CAM": {"moments_and_shares": "Hirshfeld's and Voronoi's, in our DFT code", "by_charge": {"+1": {"nearest_atoms_Å": {"O": [1.97, 1.98, 2.08, 2.08]}, "largest_move_of_a_host_atom_Å": 0.22, "the_cell's_moment_μB": 0, "highest_filled_orbital": {"eV": -0.42, "percent_on_the_guest": 1}, "lowest_empty_orbital": {"eV": 4.91, "percent_on_the_guest": 2}}, "-1": {"is_settled": false, "nearest_atoms_Å": {"O": [1.94, 1.95, 1.95, 2.39]}, "largest_move_of_a_host_atom_Å": 0.65, "the_cell's_moment_μB": 0, "highest_filled_orbital": {"eV": 2.58, "percent_on_the_guest": 5}, "lowest_empty_orbital": {"eV": 4.94, "percent_on_the_guest": 1}}}}}, "structure": {"host": {"relaxed_in": "r²SCAN", "relaxed_by": "our DFT code", "cell": {"a": 5.916, "b": 11.826, "c": 8.22}, "sites": [["Pb", "4g", 0.2027, 0.1301, 0], ["Pb", "4h", 0.1936, 0.1242, 0.5], ["Zr", "8i", 0.2397, 0.3762, 0.2504], ["O", "4e", 0, 0, 0.2963], ["O", "4f", 0, 0.5, 0.2687], ["O", "4g", 0.1987, 0.9032, 0], ["O", "4h", 0.2235, 0.8446, 0.5], ["O", "8i", 0.0328, 0.2382, 0.2205]], "starting_structure": "a measured one from the Crystallography Open Database"}, "defect_in_r²SCAN": {"supercell_vectors_Å": [[-5.916, 0.0, 8.22], [5.916, 0.0, 8.22], [0.0, 11.826, 0.0]], "the_16_nearest_atoms_from_the_guest_by_charge_Å": {"+1": [["O", 0.0, 0.0, 2.02], ["O", -1.66, -1.14, -0.01], ["O", 1.67, 1.14, -0.01], ["O", 0.0, 0.0, -2.04], ["Pb", -1.89, 1.78, -0.01], ["Pb", 1.89, -1.77, -0.01], ["Zr", -1.43, -1.48, 2.07], ["Zr", 1.44, 1.49, 2.07], ["Zr", -1.43, -1.49, -2.08], ["Zr", 1.44, 1.49, -2.08], ["O", 0.18, 3.1, 1.83], ["O", 0.18, 3.1, -1.84], ["O", -0.18, -3.1, 1.84], ["O", -0.18, -3.1, -1.86], ["O", -2.96, 0.0, 2.42], ["O", 2.97, 0.01, 2.42]], "-1, not settled": [["O", -1.4, 1.38, 0.0], ["O", 0.19, 0.08, -1.98], ["O", 0.21, 0.09, 1.98], ["O", 1.99, -1.1, 0.0], ["Pb", -1.64, -2.04, -0.01], ["Pb", 2.03, 1.85, -0.01], ["Zr", -1.23, 1.54, 2.08], ["Zr", -1.23, 1.54, -2.09], ["Zr", 1.67, -1.4, -2.06], ["Zr", 1.68, -1.4, 2.05], ["O", 0.39, -3.03, 1.68], ["O", 0.41, -3.04, -1.68], ["O", 0.05, 3.16, -1.97], ["O", -2.85, 0.15, 2.4], ["O", -2.89, 0.19, -2.36], ["O", 0.03, 3.18, 1.98]]}}}, "notes": {"on all the methods": ["The perfect crystal gains by a distortion that a defect or a carrier set off in another calculation, so it is probably unstable at 0 K. These numbers count from the undistorted form, and a state whose cell has taken up that distortion comes out too low.", "Charges from +1 to −1 were calculated, in a supercell of 80 atoms whose images lie 10.1 Å apart. There, at one mean-value k-point, away from Γ, VASP relaxed 74 defect structures with PBEsol, and then, with r²SCAN, the best at each charge that the defect held. A relaxation stops, often at its first step in the second functional, once it is predicted to gain under 4 meV more in the first or 8 meV in the second (16 after its first step), and that gain is counted. One that runs out of steps may have up to 50 meV left. The size correction (after Kumagai and Oba) uses a static permittivity of 46 to 157 by axis. Of the structures in PBEsol, 36 began from random places, at charges of +1, 0 and −1, and one of these came to no usable end. Where PBEsol left other forms near the best there, the lowest few were relaxed in r²SCAN too. That stage found no clearly lower state that is counted. Since the first supercell's size can decide between close structures, three more of them, at a charge of −1, were relaxed in r²SCAN in a larger one too. For the charge −1 such a structure lies 0.21 eV (5% of HSE06's gap) below the earlier choice there, and 0.09 eV below it in the first supercell. It takes that one's place in both cells. Of those, one gave no usable comparison. A structure that was replaced didn't go on to the hybrids, in which it could be the lower.", "At a charge of −1 at least one starting structure didn't settle, or moved atoms too far out for this cell, and is left out. At a charge of −1 the defect has more electrons than its kind usually holds. The extra electrons may be trapped on the host's atoms beside it, and no run shows whether they would be lower if trapped far away.", "Only its likeliest places and some random ones were calculated, so a lower one may have been missed.", "A guest that takes a host atom's site, and leaves that atom between the others, can count as this defect too, but the search often misses such forms. The values aren't compared with those of the two as separate defects, which may cost less.", "Only the nearest neighbours are listed, so longer bonds may be left out.", "Every value leaves out spin–orbit coupling, which in r²SCAN narrows the host's gap by 0.29 eV (9%).", "The host was relaxed with its symmetry kept. On a coarser k-mesh that both codes took, VASP's gap with the supercell's PAW files differs from our DFT code's in HSE06 by +0.016 eV (+0.4%), and in DD-RSH-CAM by +0.048 eV (+1.1%). The conduction-band bottom is set by our DFT code's gap, so depths below it from VASP's cells would change by as much against VASP's own.", "DD-RSH-CAM's share of exact exchange comes from the electronic permittivity in r²SCAN, and wasn't made self-consistent. Fitted to the screening in the random-phase approximation on r²SCAN's bands, its inverse range is 1.36 Å⁻¹.", "The search can still miss a lower structure. In 91 settled defects of a random sample, twelve further random starting structures at each charge that they held lowered the least energy at some Fermi level by over 0.1 eV in 11, in r²SCAN's first supercell. The median of those falls was 0.4 eV (17% of the gap), and the largest 1.9 eV. Counting unstable charges too, 27 of 424 states fell by over 0.1 eV. This record's values include no such further random structures.", "To scale any error here, 0.1 eV is 2.6% of this crystal's gap in HSE06. The tests and other runs of ours that the methods' notes cite mostly used earlier builds of the programs."], "on r²SCAN": ["Aligned by the mean electrostatic potential, HSE06's valence-band top lies 0.45 eV below r²SCAN's, and its conduction-band bottom 0.14 eV above r²SCAN's, whose gap is 3.27 eV with the supercell's settings. Unless it is said below, a deep level stays put while those edges move, so its depth changes by that edge's shift.", "With r²SCAN, VASP also relaxed the states that are stable or nearly so in a larger supercell, of 160 atoms whose images lie 14.4 Å apart, and corrected them likewise. That changed their energies by −0.02 eV at +1, +0.12 eV at 0, −0.01 eV at 0 with the electron trapped and +0.10 eV at −1. The results include those changes, while the structures and the relaxation that follows a capture are the first cell's. Any other charge takes the change of the nearest one that was repeated without a trapped carrier, or of that one's earlier structure where the larger cell chose another. Counting from the valence-band top, and with the structures that the larger cell chose, the first cell alone gave (+1/−1) at 3.52 eV. Not all of that is settled.", "At a charge of +1, it has 4 O at 2.02 Å. At a charge of −1, it has 4 O at 1.97 to 2.27 Å.", "These energies put the crystal 34 meV per atom above its competing phases of other formulas, so it is taken as level with them, which narrows the chemical potentials' range or fixes them. From its element at 0 K, whatever else that would form, it costs 2.02 eV less.", "The following capture's numbers are only for information, and aren't settled, since the energy of one of its two charges isn't. At a charge of 0 the defect can capture a hole from the valence-band top, which frees 3.69 eV. The atoms then move, by 5.7 amu^½ Å in mass-weighted distance, and give 1.29 eV to phonons, so the emission peaks at 2.40 eV. Of that relaxation, 0.26 eV is the correction for the cell's size, mostly for the ions' polarisation beyond it. The motion and its forces are only those within the cell. By the forces that set off that motion, the phonons' mean energy is 39 meV, and so the Huang–Rhys factor is 33. That makes the band 0.53 eV wide at half its height in the cold, and 0.66 eV at 300 K. The two states' parabolas cross 1.1 eV up, which is the classical barrier to capture without light. Any error in HSE06's gap passes into these energies. This capture is at the level (+1/0), 3.69 eV above the valence-band top and 0.16 eV below the conduction-band bottom. That isn't among the levels above, since the state at a charge of 0 misses being stable by 0.11 eV where it comes nearest. In that state the electron traps itself. 38% of its orbital is on one Pb, with 9% on one O and 7% on one Zr nearby. The Pb's 3 bonds to O, of 2.32 to 2.35 Å, lengthen by between 0.05 and 0.20 Å. The Pb moves 0.22 Å relative to those neighbours.", "A charge more negative than 0 would be unusual for this defect, and isn't counted. Whether a charge more negative than +1 is stable isn't known, since that turns on an energy that this method can't give.", "These numbers aren't settled, and are only for information. With the Fermi level at the valence-band top, the formation energy came out at 2.33 eV at a charge of 0 and 5.80 eV at −1. Counted from the valence-band top, the runs put the level (+1/−1) at 3.58 eV.", "O₂ is taken as no richer than at 1000 K and 1 bar, and all else is at 0 K. With the Fermi level less than 1.36 eV above the valence-band top its energy is below zero, so it would form until it had pushed the Fermi level back.", "In such a compound of Pb, HSE06's gap may be too wide as well as too narrow, and the levels' depths err with it. The edges' error also passes into the formation energies of charged states, and of those with a shallow or localised carrier.", "The chemical potentials rest on energies at 0 K in r²SCAN, by our DFT code, of the elements, the host and any competing phases, each relaxed within its symmetry and searched for lower magnetic states in small cells. Those phases were picked from lists of known and predicted crystals by earlier calculations and learned potentials' estimates, so one may have been missed. Unmeasured cells that seem to be only the host with a little of the guest weren't counted.", "Between the charges +1 and −1 this Li's Bader charge changes by only 0.01 e, so the carriers that make that difference probably lie mostly on the host's atoms."], "on HSE06": ["Our DFT code then relaxed the perfect cell and five of the defect's structures in HSE06, on the same lattice. The perfect cell's atoms moved by up to 0.05 Å, which gained 0.07 eV, and the defect's structures were given the same moves beforehand. The valence-band top and the gap of 3.92 eV are HSE06's by our DFT code for the crystal's own cell, whose atoms were relaxed likewise, but on a k-mesh and with its symmetry kept. That widened the gap by 0.07 eV.", "The study in r²SCAN has these doubts. A charge more negative than 0 would be unusual for this defect, and isn't counted. Whether a charge more negative than +1 is stable isn't known, since that turns on an energy that this method can't give. The hybrid started only from its structures and what those became in the other hybrid, so a level beside a charge of −1 isn't settled here either.", "At each structure's end our DFT code searched for a lower electronic state, with the net spin free. The atoms were held in that search, so it can miss a state that is lower only once they have moved. For the states that count it found none more than 0.03 eV lower.", "At a charge of 0 the defect was also relaxed from the structure and spin that it has in DD-RSH-CAM, which gave no clearly lower state that it holds tightly.", "With r²SCAN, VASP also relaxed the states that are stable or nearly so in a larger supercell, of 160 atoms whose images lie 14.4 Å apart, and corrected them likewise. That changed their energies by −0.02 eV at +1, −0.01 eV at 0 and +0.10 eV at −1. HSE06 wasn't run in that cell, and its energies at those charges are given the same changes. Any other charge takes the change of the nearest one that was repeated without a trapped carrier, or of that one's earlier structure where the larger cell chose another. Where its own electron is spread and not trapped, that state takes the change of the one without it.", "As the Fermi level rises through the gap, the defect's charge seems to go from +1 to −1. (+1/−1) isn't settled, and came out 3.61 eV above the valence-band top and 0.31 eV below the conduction-band bottom. It takes more than one electron at once (negative U), and there the charge 0 lies 0.29 eV higher.", "Counting from the valence-band top, the study from r²SCAN's energies, in HSE06's gap of 3.85 eV on r²SCAN's structure, has (+1/−1) at 3.58 eV. Not all of that study's levels are settled.", "At a charge of +1, it has 4 O at 2.00 to 2.04 Å. At a charge of −1, it has 4 O at 1.97 to 2.29 Å.", "The defect's own relaxation in HSE06 gained 0.02 eV at +1, 0.03 eV at 0 and 0.05 eV at −1.", "The following capture's numbers are only for information, and aren't settled, since one of its two states isn't counted as stable. At a charge of −1 the defect can capture a hole from the valence-band top, which frees 3.32 eV. The atoms then move, by 8.0 amu^½ Å in mass-weighted distance, and give 0.82 eV to phonons, so the emission peaks at 2.50 eV. Of that relaxation, 0.22 eV is the correction for the cell's size, mostly for the ions' polarisation beyond it. The motion and its forces are only those within the cell. By the forces that set off that motion, the phonons' mean energy is 44 meV, and so the Huang–Rhys factor is 19. That makes the band 0.45 eV wide at half its height in the cold, and 0.54 eV at 300 K. The two states' parabolas cross 1.9 eV up, which is the classical barrier to capture without light. Any error in HSE06's gap passes into these energies. This capture is at the level (0/−1), 3.32 eV above the valence-band top and 0.60 eV below the conduction-band bottom. That isn't among the levels above, since the state at a charge of 0 misses being stable by 0.29 eV where it comes nearest. In that state, with one unpaired electron and 42% of the atoms' spin on one Pb, it has 4 O at 1.97 to 2.11 Å, and one O atom has moved 0.8 Å off its site.", "In such a compound of Pb, HSE06's gap may be too wide as well as too narrow, and the levels' depths err with it."], "on DD-RSH-CAM": ["Our DFT code then relaxed the perfect cell and five of the defect's structures in DD-RSH-CAM, on the same lattice. The perfect cell's atoms moved by up to 0.17 Å, which gained 0.35 eV, and the defect's structures were given the same moves beforehand. The valence-band top and the gap of 4.42 eV are DD-RSH-CAM's by our DFT code for the crystal's own cell, whose atoms were relaxed likewise, but on a k-mesh and with its symmetry kept. That widened the gap by 0.08 eV. DD-RSH-CAM's share of exact exchange falls from 100% at short range to 18% at long range, which is the inverse of the crystal's electronic permittivity, and is half way between at 0.4 Å. Where a band edge is made of d levels whose shell isn't full, DD-RSH-CAM's gap can be far too wide: by 1 to 3 eV in the monoxides from MnO to NiO (Liu et al., 2020, J. Phys.: Condens. Matter 32, 015502). In our tests it is 0.7 eV too wide in TiO₂, whose shell is empty, and in LiCoO₂, whose cobalt has no moment, it is 6.5 eV where HSE06 gives 4.2.", "The study in r²SCAN has these doubts. A charge more negative than 0 would be unusual for this defect, and isn't counted. Whether a charge more negative than +1 is stable isn't known, since that turns on an energy that this method can't give. The hybrid started only from its structures and what those became in the other hybrid, so a level beside a charge of −1 isn't settled here either.", "At each structure's end our DFT code searched for a lower electronic state, with the net spin free. The atoms were held in that search, so it can miss a state that is lower only once they have moved. For the states that count it found none more than 0.03 eV lower.", "At a charge of 0 the defect was also relaxed from the structure and spin that it has in HSE06, which gave no clearly lower state that it holds tightly.", "With r²SCAN, VASP also relaxed the states that are stable or nearly so in a larger supercell, of 160 atoms whose images lie 14.4 Å apart, and corrected them likewise. That changed their energies by −0.02 eV at +1, −0.01 eV at 0 and +0.10 eV at −1. DD-RSH-CAM wasn't run in that cell, and its energies at those charges are given the same changes. Any other charge takes the change of the nearest one that was repeated without a trapped carrier, or of that one's earlier structure where the larger cell chose another. Where its own electron is spread and not trapped, that state takes the change of the one without it.", "As the Fermi level rises through the gap, the defect's charge seems to go from +1 to −1. (+1/−1) isn't settled, and came out 3.96 eV above the valence-band top and 0.46 eV below the conduction-band bottom. It takes more than one electron at once (negative U), and there the charge 0 lies 0.20 eV higher.", "Counting from the valence-band top, the study from r²SCAN's energies, in HSE06's gap of 3.9 eV, has (+1/−1) at 3.58 eV. That puts (+1/−1) 0.28 eV below HSE06's conduction-band bottom. Not all of that study's levels are settled.", "At a charge of +1, it has 4 O at 1.97 to 2.08 Å. At a charge of −1, it has 3 O at 1.95 Å.", "The defect's own relaxation in DD-RSH-CAM gained 0.08 eV at +1, 0.51 eV at 0 and 0.45 eV at −1.", "The following capture's numbers are only for information, and aren't settled, since one of its two states isn't counted as stable. At a charge of −1 the defect can capture a hole from the valence-band top, which frees 3.76 eV. The atoms then move, by 8.6 amu^½ Å in mass-weighted distance, and give 0.97 eV to phonons, so the emission peaks at 2.79 eV. Of that relaxation, 0.22 eV is the correction for the cell's size, mostly for the ions' polarisation beyond it. The motion and its forces are only those within the cell. Any error in DD-RSH-CAM's gap passes into these energies. So this capture's relaxation may include a step from one well to another, which one pair of parabolas doesn't describe, and no phonon energy, Huang–Rhys factor, barrier or width is given. This capture is at the level (0/−1), 3.76 eV above the valence-band top and 0.66 eV below the conduction-band bottom. That isn't among the levels above, since the state at a charge of 0 misses being stable by 0.20 eV where it comes nearest. In that state, with one unpaired electron and 43% of the atoms' spin on one Pb, it has 4 O at 1.96 to 2.14 Å."]}, "run_times": ["HSE06 single point, with a search for lower states, in our DFT code, 2 runs (80 to 81 atoms): 444 to 459 s each on 8 vCPUs (AMD EPYC).", "HSE06 relaxation, with a search for lower states, in our DFT code, 7 runs (80 to 81 atoms): 746 to 2,010 s each on 8 vCPUs (AMD EPYC, Intel Xeon).", "HSE06 band edges of the host in our DFT code (40 atoms): 43 s on 16 vCPUs (AMD EPYC).", "HSE06 relaxation of the host's own cell in our DFT code (40 atoms): 519 s on 8 vCPUs (Intel Xeon).", "HSE06 band edges of the host in our DFT code (40 atoms): 272 s on 8 vCPUs (Intel Xeon).", "DD-RSH-CAM single point, with a search for lower states, in our DFT code, 2 runs (80 to 81 atoms): 991 to 1,332 s each on 8 vCPUs (Intel Xeon).", "DD-RSH-CAM relaxation, with a search for lower states, in our DFT code, 8 runs (80 to 81 atoms): 1,596 to 7,368 s each on 8 vCPUs (AMD EPYC, Intel Xeon).", "DD-RSH-CAM band edges of the host in our DFT code (40 atoms): 105 s on 16 vCPUs (AMD EPYC).", "DD-RSH-CAM relaxation of the host's own cell in our DFT code (40 atoms): 431 s on 8 vCPUs (AMD EPYC).", "DD-RSH-CAM band edges of the host in our DFT code (40 atoms): 444 s on 8 vCPUs (Intel Xeon).", "HSE06 single point of a reference in our DFT code (1 atoms): 10 s on 8 vCPUs (AMD EPYC).", "r²SCAN single point, with a search for lower states, in our DFT code, 3 runs (80 to 81 atoms): 58 to 157 s each on 8 vCPUs (AMD EPYC, Intel Xeon).", "r²SCAN single point of a reference in our DFT code (1 atoms): 3 s on 8 vCPUs (AMD EPYC)."]}